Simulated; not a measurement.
{"formula": "CaGa2O4", "space_group": "Pna2_1", "property": "the electronic and static permittivities, Born charges and optical vibrations at Γ", "method": {"name": "the dielectric response, starting from the crystal as relaxed in r²SCAN", "program": "our DFT code", "run_in": "r²SCAN", "as_run": ["Our DFT code calculated the response to a field and the vibrations at Γ by perturbation theory in r²SCAN, for the relaxed crystal."], "by_quantity": ["birefringence: r²SCAN, of the electrons alone, at long wavelengths; in size", "refractive index: r²SCAN, of the electrons alone, at long wavelengths"], "in_general": "Perturbation theory gives the electronic permittivity and, except in most magnets, the Born charges. Where it can't take the ground state's functional, another stands in. Harmonic vibrations give the ions' part. Against measurements, r²SCAN's electronic permittivity was typically 5% off (HSE06's 2%), at worst 31% high or 66% low, and the top frequency 3%. Across 120 crystals, r²SCAN's static permittivity was typically 4% off below 20, and 21% above. Our DFT code gives the electrons' response and force constants. A repeat uses VASP. Our own scripts take slopes where runs give only forces or Berry phases, impose symmetry and sum rules, find the modes, and apply Gonze and Lee's formulas."}, "notes": ["Our DFT code calculated the response to a field and the vibrations at Γ by perturbation theory in r²SCAN, for the relaxed crystal."], "structure": {"cell": {"a": 10.329, "b": 7.727, "c": 9.133}, "sites": [["Ca", "4a", 0.1144, 0.0027, 0], ["Ca", "4a", 0.1796, 0.4933, 0.0482], ["Ga", "4a", 0.094, 0.6853, 0.6717], ["Ga", "4a", 0.1166, 0.2838, 0.6729], ["Ga", "4a", 0.129, 0.6917, 0.3448], ["Ga", "4a", 0.1517, 0.2399, 0.3458], ["O", "4a", 0.0314, 0.4764, 0.6081], ["O", "4a", 0.0423, 0.2404, 0.8529], ["O", "4a", 0.047, 0.1729, 0.1944], ["O", "4a", 0.0921, 0.1338, 0.5157], ["O", "4a", 0.1798, 0.6578, 0.8443], ["O", "4a", 0.1974, 0.4706, 0.3193], ["O", "4a", 0.2058, 0.7455, 0.5223], ["O", "4a", 0.2037, 0.7946, 0.1789]], "relaxed_in": "r²SCAN", "starting_structure": "a measured one from the Crystallography Open Database"}, "values": {"electronic_permittivity": 3.29, "static_permittivity": 11.6, "refractive_index": 1.814, "birefringence": 0.043, "lowest_optical_vibration_at_Γ_in_cm⁻¹": 57, "highest_vibration_at_Γ_without_the_longitudinal_shift_in_cm⁻¹": 764, "highest_vibration_at_Γ_with_the_longitudinal_shift_in_cm⁻¹": 792}, "notes_on_the_results": {"notes": ["Electronic permittivity ε∞, with the ions held: 3.33 along a, 3.19 along b and 3.35 along c, with a mean of 3.29. Well below the gap and above the vibrations, the mean gives a refractive index of 1.814, and the birefringence is 0.043.", "Born charges in e, as means over directions, with their range over an element's sites: Ca +2.39 to +2.49, Ga +2.64 to +2.78, O −1.99 to −1.93.", "Static permittivity, with the ions free and the cell held: 10.7 along a, 12.6 along b and 11.3 along c, with a mean of 11.6. Of the 8.27 that the ions add to the mean, 1.11 comes from the vibration at 101 cm⁻¹ (kinetic energy 35% Ca, 34% O and 31% Ga). The lowest vibration that adds 0.1 or more is at 57 cm⁻¹ (55% Ga, 29% O and 17% Ca), and adds 0.23. The polar vibrations' mean frequency, weighted by what each adds and taken over inverse squares, is 138 cm⁻¹.", "Optical vibrations at Γ, without the longitudinal shift, run from 57 to 764 cm⁻¹, and number 165. The lowest one's kinetic energy is 55% Ga, 29% O and 17% Ca, and the highest one's 92% O. With the field that a long polar wave brings, the highest frequency in any direction is 792 cm⁻¹."]}, "run_times": {"this_calculation": ["Our DFT code, r²SCAN DFPT Γ-point phonons, permittivity and Born charges with their ground state (56 atoms, 3×3×3 k-mesh, further k-points of its own for the field's response): 15 min on 16 vCPUs (Intel Xeon)."]}}